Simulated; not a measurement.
{"formula": "ThGe2", "space_group": "Cmmm", "property": "optical response and colour of a metal", "method": {"name": "r²SCAN", "program": "dft", "known_error": "In our tests on 21 metals, its reflectance near 633 nm missed the measured one by 4 percentage points in the median, but by 19 to 28 in copper, TiN and AuAl₂, and in an earlier test by 38 in VN."}, "notes": ["The spectrum is that of independent particles, without local fields or spin–orbit coupling. The free electrons' damping isn't calculated, but taken as 0.1 eV. The transitions between bands are smeared by 0.1 eV, and their lifetimes, which would smooth peaks and dips, are left out.", "A reflectance is a flat surface's at normal incidence, and the colour is that of its mirror reflection in daylight. They and ε are means over polarisations. The film is free-standing and has that mean ε, and the sunlight is AM1.5G. The sphere is far smaller than the wavelength, and a value for a range is a mean over photon energy.", "The lowest plasmon is taken as the first energy at which ε₁ rises through zero with an ε₂ under 2, or under 5 if that zero is sharp. The strongest peak of energy loss can lie far higher. Over 8 eV ε₁ often grazes zero, so the plasmon can be many eV wide, and another zero could have counted. Its energy hasn't been tested against measurement."], "caution": "The crystal's structure or ground state is in some doubt; see the notes after the results.", "values": {"unscreened_plasma_energy_of_free_electrons_eV": 3.37, "least_unscreened_plasma_energy_over_polarisations_eV": 1.9, "polarisation_of_plasmon_and_onset": "along a", "lowest_plasmon_eV": 15.51, "interband_onset_eV": null, "reflectance_percent": {"450 nm": 51, "550 nm": 51, "633 nm": 50, "650 nm": 51}, "permittivity_at_633_nm": {"ε1": 4.4, "ε2": 17}, "interband_ε2": {"0.5 eV": 82, "0.75 eV": 62, "1 eV": 35, "1.25 eV": 26, "1.5 eV": 21, "2 eV": 17, "3 eV": 17, "5 eV": 10}, "colour_CIELAB": {"L*": 76, "a*": -2, "b*": 0, "C*": 2}, "sunlight_absorbed_by_an_opaque_piece_percent": 43, "daylight_through_a_10_nm_film_percent": 24, "width_of_hyperbolic_range_eV": 0.0, "absorption_of_a_small_sphere_in_water_um2_per_um3": {"400 to 700 nm": 13, "700 to 1350 nm": 5.1}, "mean_interband_ε2_from_800_to_2500_nm": 43}, "structure": {"cell": {"a": 4.013, "b": 16.927, "c": 4.153}, "sites": [["Th", "4i", 0, 0.3633, 0], ["Ge", "2a", 0, 0, 0], ["Ge", "2c", 0.5, 0, 0.5], ["Ge", "4j", 0, 0.2037, 0.5]], "relaxed_in": "r²SCAN", "starting_structure": "a calculated one from the Materials Project"}, "ground_state": {"method": "r²SCAN", "program": "dft", "energy_above_hull_meV_per_atom": 0, "magnetic_order": "none"}, "notes_on_the_results": {"notes": ["The free electrons' plasma energy is 3.37 eV (4.1 along a, 1.9 along b and 3.7 along c). The plasmon is given for light polarised along a, where the crystal conducts best. That polarisation's ε₁ first rises through zero at 2.04 eV, but with an ε₂ of 18 that is too damped to count as a plasmon. The lowest zero that is sharp, or has little loss, is the plasmon at 15.51 eV.", "Up to 8 eV, the mean ε₂ of the transitions between bands has a local peak of 82 at 0.5 eV. For light polarised along a, the ε₂ of the transitions between bands is already over 1 at 0.3 eV, the lowest energy that is looked at, so no onset is given. A clear window, in which it stays under 1 just above the plasmon, is looked for only where the plasmon lies under 5 eV.", "At 633 nm, by axis, ε is −2.4 + 17i along a, 13 + 17i along b and 2.2 + 17i along c. Depending on the polarisation, it reflects 54% along a, 46% along b and 49% along c, a contrast of 8 points.", "The absorption of a small sphere of it in water has no strong, clear peak between 0.5 and 5 eV, but rises to 54 μm² per μm³ by 5 eV. The sphere's plasmon needs ε₁ near −3.5 and a small ε₂.", "From 2.84 eV to 4.94 eV, ε₁ is negative for one polarisation and positive for another, and that is the widest of several such stretches. But to count as hyperbolic it has to be larger in size than ε₂ in both, and no such range is 0.05 eV wide. Within that stretch it comes nearest at 3.80 eV, where ε is −5.2 + 16i along a, 2.7 + 14i along b and −4.0 + 14i along c.", "The remaining notes are on the crystal's structure and ground state.", "Learned potentials relaxed some other structures of this formula and put them higher, and DFT didn't calculate them, so one may still be lower."]}, "run_times": {"this_property": ["r²SCAN single point with independent-particle optics (6 atoms, 540 k-points, 64 empty bands): 63 min on 4 vCPUs (AMD EPYC)."]}}